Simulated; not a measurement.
{"material": "amorphous SiO₂/largely crystalline HfO₂ with an oxide layer of Mo", "family": "dipole layers between amorphous silica and largely crystalline hafnia", "design": {"dopant": "Mo", "codopant": null, "share": 50}, "added_cations_1e14_per_cm2": {"Mo": 7.26}, "method": "Learned potentials made this structure. NEP89 quenched the two films, and PET-MAD relaxed them, and then, with every mass set to 25 u, melted the middle of the stack at 5000 K, held it at 3200 K for 4.5 ps, cooled it to 1400 K in 9 ps and then to 100 K, and relaxed it. r²SCAN at 500 eV (PAW, Γ point, dipole correction) then relaxed it for up to 12 steps, towards 0.12 eV/Å. Atoms tagged 0 stayed where the potentials put them, and those tagged 2 moved as one body. The undoped stacks' and crystalline oxides' values were calculated beforehand in the DFT code, with the same PAW files. A threshold shift is the vacuum step of a blank, which is the same stack with a layer of HfO₂, less this stack's.", "check_against_measurements": "This method missed its check: for six elements, differences between mean shifts were 0.32 V off, where 0.25 was allowed and predicting no change gives 0.44. That supports a large change's direction, and not its size. The other quantities are unchecked. No measured shift was compared for Mo.", "limits": "There is no silicon channel, gate metal or fixed charge, and the layer was put at the interface by hand. The potentials have no explicit long-range electrostatics. PET-MAD's energies favour large dipoles more than r²SCAN's do, so it probably exaggerates differences between layers. The slab's free faces can set its gap. The melt's height is fixed by an assumed volume for each oxide, which the added thickness mostly repeats.", "note": "This is one small glass. Its step scatters from glass to glass by 0.6 to 1.2 V, depending on the layer, so only the mean of many is a prediction. A state's shares are as the DFT code divides it among the atoms, and another division would give other shares.", "zero_of_the_shifts": "The blank only adds HfO₂ to HfO₂, which should shift nothing, yet its vacuum step lies 0.26 ± 0.05 V from that of the stack with no layer, for an unknown cause. So the zero of these shifts is unsure by about that much, and those from the blank were mostly more negative than the measured ones. This layer's mean shift is negative from the blank and positive from the stack with no layer, so the calculation doesn't show which way it moves a threshold.", "threshold_shift_of_all_cells_V": {"mean": -0.252, "standard_error": 0.083, "cells": 124, "mean_from_the_stack_with_no_layer": 0.008}, "r2SCAN": {"vacuum_step_hafnia_less_silica_eV": -0.582, "slab_gap_eV": 2.346, "highest_filled_state_shares": {"O": 0.95, "Si": 0.0, "Hf": 0.05, "Mo": 0.0}, "lowest_empty_state_shares": {"O": 0.38, "Si": 0.02, "Hf": 0.0, "Mo": 0.6}, "threshold_shift_V": -1.346, "largest_force_left_eV_per_angstrom": 0.412, "dopants": {"Mo": {"effective_coordination_number": 3.83, "oxygen_bond_angstrom": 1.773, "share_of_its_oxygens_on_Si": 0.21, "share_of_its_oxygens_on_Hf": 0.24}}, "Si_O_Si_bridges": 45, "oxygens_on_one_Si": 6, "O_O_bonds": 0}, "structure_from_the_learned_potentials": {"cell_angstrom": [10.5, 10.5, 31.0], "elements": "O O O O Si O O Si Si Si O O Si O O O O Si Si O O O O O Si Si O Si O O O O O Si Si Si O Si Si Si Si O O O O O O Si O O O O O O O O O O Si Si Si O O Si O O Si O O O Si O O O O O Hf O O Hf O O O O Hf O O O O O O O Hf O Hf O Hf O O Hf O O Hf Hf Hf Hf O Hf Hf O O Hf O O Hf O O O O O O Hf Hf O Hf O O O O O Hf Hf Hf O O Hf O Hf O O Hf O O O O O Mo O O O O Mo O Mo O O O O O O Mo O O Mo O Mo Mo O O O Mo O O O O O", "tags": "10110100000110001001000101100101011111111000110110010101111011101001000121111222212212211111221112221112111221121212212121112112121222221221122211111111111111111111111111111111", "positions_angstrom": [[3.118, 7.184, 9.67], [8.428, 9.501, 7.443], [1.161, 2.8, 9.666], [1.721, 6.766, 14.131], [6.46, 1.243, 5.967], [3.164, 9.71, 20.067], [7.334, 5.438, 5.684], [0.918, 10.482, 6.481], [5.293, 10.36, 8.211], [8.407, 6.592, 6.142], [3.147, 2.494, 6.05], [8.153, 4.368, 12.712], [6.894, 8.041, 11.055], [2.041, 4.934, 6.02], [6.105, 4.55, 7.933], [6.341, 0.931, 7.559], [5.13, 10.302, 9.81], [0.314, 2.493, 8.293], [7.405, 8.448, 8.139], [2.01, 10.079, 10.129], [0.814, 1.424, 7.203], [8.409, 8.034, 5.312], [5.873, 8.886, 7.75], [4.667, 5.033, 10.253], [0.693, 5.272, 6.888], [5.366, 10.425, 11.421], [5.791, 1.46, 11.744], [3.574, 0.929, 6.095], [9.287, 2.164, 8.687], [5.156, 2.596, 9.45], [3.861, 0.274, 7.571], [3.926, 10.21, 12.069], [2.281, 0.068, 5.583], [0.723, 9.475, 9.321], [2.828, 7.383, 13.169], [8.155, 5.962, 12.992], [7.837, 6.942, 11.741], [1.564, 6.716, 9.547], [9.01, 1.184, 9.962], [8.602, 3.569, 11.39], [2.384, 9.969, 11.705], [7.872, 6.982, 7.634], [10.147, 10.115, 5.532], [5.003, 0.852, 5.297], [6.482, 9.352, 11.946], [0.56, 7.952, 9.853], [0.218, 3.897, 7.552], [6.378, 2.13, 10.389], [1.495, 0.562, 12.51], [9.927, 5.966, 6.117], [1.153, 6.205, 8.115], [5.47, 7.415, 10.67], [7.592, 0.254, 5.306], [2.081, 8.496, 12.271], [3.555, 4.084, 8.06], [7.421, 0.953, 9.902], [3.571, 6.33, 12.186], [7.228, 3.488, 10.551], [0.827, 4.019, 10.721], [6.264, 4.364, 6.302], [4.173, 6.492, 10.695], [9.959, 10.388, 9.822], [6.32, 8.529, 15.71], [4.898, 4.13, 8.974], [9.757, 4.419, 10.652], [6.743, 2.852, 5.852], [3.355, 4.049, 6.435], [1.546, 5.433, 10.522], [0.94, 9.397, 7.685], [4.732, 4.597, 5.746], [8.635, 9.6, 5.834], [7.638, 8.524, 9.722], [4.567, 9.537, 23.888], [4.966, 6.125, 16.022], [5.651, 9.611, 19.958], [5.884, 4.294, 21.903], [9.656, 4.44, 20.249], [7.336, 0.791, 25.648], [2.038, 9.536, 23.682], [0.796, 2.538, 25.27], [7.335, 7.793, 25.659], [6.896, 6.322, 13.985], [7.335, 4.286, 25.654], [4.892, 4.292, 25.696], [4.558, 0.857, 20.209], [4.892, 7.786, 25.699], [4.571, 2.54, 23.883], [8.377, 7.785, 22.061], [8.424, 0.762, 22.077], [8.44, 4.326, 22.002], [3.158, 4.233, 22.048], [9.064, 7.084, 15.877], [6.041, 2.538, 25.277], [9.814, 9.537, 23.891], [4.486, 4.173, 20.382], [10.031, 7.801, 18.31], [7.087, 2.55, 21.571], [4.894, 0.79, 25.699], [7.287, 6.046, 23.699], [6.039, 9.537, 25.28], [8.487, 6.121, 20.139], [3.168, 7.878, 21.964], [9.625, 0.714, 20.473], [0.79, 6.038, 25.273], [1.89, 2.481, 21.577], [1.838, 9.574, 21.579], [3.22, 0.804, 22.02], [3.453, 7.788, 24.168], [6.035, 6.039, 25.28], [2.258, 2.617, 16.909], [2.376, 7.748, 18.596], [8.7, 7.79, 24.181], [0.481, 9.559, 19.857], [7.285, 9.539, 23.695], [7.068, 6.003, 21.601], [4.57, 6.04, 23.88], [10.148, 4.292, 25.701], [7.337, 5.608, 17.307], [2.089, 7.791, 25.646], [5.776, 2.568, 20.027], [9.816, 6.041, 23.887], [1.904, 6.038, 21.533], [6.972, 9.497, 21.532], [3.975, 0.267, 15.527], [3.456, 4.289, 24.165], [5.859, 7.659, 21.481], [3.21, 2.565, 20.08], [2.042, 2.54, 23.682], [5.954, 0.795, 21.779], [2.089, 4.285, 25.639], [4.304, 8.016, 20.134], [3.458, 0.788, 24.165], [8.704, 4.29, 24.18], [10.149, 0.789, 25.699], [9.818, 2.542, 23.887], [0.794, 9.536, 25.272], [0.678, 7.859, 21.829], [8.706, 0.789, 24.177], [2.089, 0.786, 25.636], [5.109, 7.398, 18.305], [9.722, 7.77, 20.433], [2.039, 6.044, 23.686], [10.147, 7.786, 25.703], [7.291, 2.544, 23.693], [3.484, 6.014, 20.254], [10.188, 8.868, 14.067], [1.061, 8.647, 17.98], [4.118, 7.983, 14.018], [9.218, 2.029, 11.386], [2.944, 2.424, 14.327], [0.481, 6.08, 20.107], [4.068, 1.687, 16.456], [0.469, 5.543, 16.101], [5.705, 5.745, 17.978], [9.971, 1.656, 17.09], [0.686, 4.097, 21.536], [8.466, 9.546, 20.146], [9.648, 6.283, 13.471], [8.783, 4.082, 15.523], [0.666, 2.05, 19.56], [9.343, 5.19, 16.649], [1.287, 3.527, 12.19], [1.603, 0.01, 17.694], [0.998, 1.699, 17.79], [4.551, 4.412, 18.113], [1.506, 2.168, 13.44], [5.593, 7.281, 14.885], [0.235, 2.161, 14.526], [6.098, 5.491, 19.76], [0.63, 0.799, 21.804], [10.488, 7.376, 14.768], [8.657, 2.497, 20.186], [5.359, 2.632, 15.905], [4.429, 1.085, 18.121], [1.054, 8.319, 16.242], [9.678, 4.303, 18.211]]}, "structure_after_r2SCAN": {"cell_angstrom": [10.5, 10.5, 31.0], "elements": "O O O O Si O O Si Si Si O O Si O O O O Si Si O O O O O Si Si O Si O O O O O Si Si Si O Si Si Si Si O O O O O O Si O O O O O O O O O O Si Si Si O O Si O O Si O O O Si O O O O O Hf O O Hf O O O O Hf O O O O O O O Hf O Hf O Hf O O Hf O O Hf Hf Hf Hf O Hf Hf O O Hf O O Hf O O O O O O Hf Hf O Hf O O O O O Hf Hf Hf O O Hf O Hf O O Hf O O O O O Mo O O O O Mo O Mo O O O O O O Mo O O Mo O Mo Mo O O O Mo O O O O O", "tags": "10110100000110001001000101100101011111111000110110010101111011101001000121111222212212211111221112221112111221121212212121112112121222221221122211111111111111111111111111111111", "positions_angstrom": [[3.079, 7.196, 9.752], [8.428, 9.501, 7.443], [1.162, 2.789, 9.662], [1.735, 6.563, 14.306], [6.46, 1.243, 5.967], [3.49, 9.813, 20.807], [7.334, 5.438, 5.684], [0.918, 10.482, 6.481], [5.293, 10.36, 8.211], [8.407, 6.592, 6.142], [3.147, 2.494, 6.05], [8.374, 4.457, 12.842], [6.888, 8.019, 11.105], [2.041, 4.934, 6.02], [6.105, 4.55, 7.933], [6.341, 0.931, 7.559], [5.129, 10.304, 9.807], [0.314, 2.493, 8.293], [7.405, 8.448, 8.139], [1.987, 9.946, 10.224], [0.814, 1.424, 7.203], [8.409, 8.034, 5.312], [5.873, 8.886, 7.75], [4.627, 5.041, 10.243], [0.693, 5.272, 6.888], [5.334, 10.392, 11.424], [5.712, 1.43, 11.78], [3.574, 0.929, 6.095], [9.287, 2.164, 8.687], [5.206, 2.625, 9.489], [3.861, 0.274, 7.571], [3.917, 10.083, 12.083], [2.281, 0.068, 5.583], [0.704, 9.449, 9.34], [2.826, 7.242, 13.347], [8.149, 6.03, 13.198], [7.81, 6.972, 11.915], [1.537, 6.702, 9.565], [9.02, 1.215, 9.992], [8.64, 3.604, 11.498], [2.352, 9.846, 11.811], [7.872, 6.982, 7.634], [10.147, 10.115, 5.532], [5.003, 0.852, 5.297], [6.496, 9.368, 11.934], [0.493, 7.917, 9.843], [0.218, 3.897, 7.552], [6.372, 2.159, 10.498], [1.47, 0.476, 12.562], [9.927, 5.966, 6.117], [1.153, 6.205, 8.115], [5.458, 7.384, 10.75], [7.592, 0.254, 5.306], [2.076, 8.412, 12.503], [3.555, 4.084, 8.06], [7.425, 1.018, 9.964], [3.55, 6.282, 12.255], [7.186, 3.515, 10.808], [0.813, 3.993, 10.732], [6.264, 4.364, 6.302], [4.142, 6.482, 10.762], [9.96, 10.404, 9.823], [6.39, 8.532, 15.772], [4.898, 4.13, 8.974], [9.741, 4.408, 10.634], [6.743, 2.852, 5.852], [3.355, 4.049, 6.435], [1.526, 5.41, 10.525], [0.94, 9.397, 7.685], [4.732, 4.597, 5.746], [8.635, 9.6, 5.834], [7.624, 8.448, 9.736], [4.891, 9.655, 24.63], [5.23, 6.194, 16.599], [5.978, 9.71, 20.729], [6.211, 4.426, 22.605], [9.929, 4.578, 20.903], [7.66, 0.909, 26.39], [2.362, 9.653, 24.424], [1.12, 2.655, 26.012], [7.659, 7.911, 26.402], [6.836, 6.204, 14.178], [7.659, 4.404, 26.396], [5.216, 4.409, 26.439], [4.893, 0.952, 21.0], [5.216, 7.903, 26.441], [4.895, 2.657, 24.625], [8.71, 7.913, 22.799], [8.784, 0.877, 22.789], [8.778, 4.447, 22.717], [3.483, 4.368, 22.783], [9.272, 7.012, 16.466], [6.365, 2.656, 26.019], [10.138, 9.655, 24.633], [4.801, 4.289, 21.091], [10.234, 7.872, 18.99], [7.442, 2.666, 22.298], [5.218, 0.908, 26.441], [7.611, 6.164, 24.441], [6.363, 9.655, 26.022], [8.774, 6.252, 20.862], [3.482, 7.979, 22.678], [9.96, 0.799, 21.133], [1.114, 6.156, 26.015], [2.268, 2.608, 22.364], [2.138, 9.681, 22.283], [3.558, 0.904, 22.77], [3.777, 7.906, 24.91], [6.359, 6.156, 26.022], [2.657, 2.502, 17.464], [2.608, 7.892, 19.335], [9.024, 7.907, 24.923], [0.777, 9.616, 20.627], [7.609, 9.657, 24.437], [7.384, 6.128, 22.34], [4.894, 6.158, 24.622], [10.472, 4.409, 26.443], [7.555, 5.802, 17.982], [2.413, 7.909, 26.388], [6.099, 2.682, 20.776], [10.14, 6.159, 24.629], [2.222, 6.169, 22.258], [7.313, 9.609, 22.282], [4.285, 0.338, 16.227], [3.78, 4.407, 24.907], [6.178, 7.766, 22.227], [3.523, 2.663, 20.812], [2.366, 2.658, 24.424], [6.3, 0.916, 22.534], [2.413, 4.403, 26.381], [4.628, 8.13, 20.866], [3.782, 0.906, 24.907], [9.028, 4.408, 24.922], [10.473, 0.907, 26.442], [10.142, 2.659, 24.629], [1.118, 9.653, 26.014], [0.997, 7.956, 22.593], [9.03, 0.907, 24.919], [2.413, 0.904, 26.378], [5.315, 7.55, 18.947], [10.055, 7.906, 21.171], [2.364, 6.162, 24.428], [10.471, 7.904, 26.446], [7.615, 2.662, 24.435], [3.776, 6.126, 20.97], [10.654, 8.812, 14.867], [1.282, 8.498, 18.442], [4.107, 7.714, 14.287], [9.25, 2.055, 11.418], [2.78, 2.338, 14.394], [0.777, 6.202, 20.846], [4.457, 1.674, 17.261], [0.436, 5.254, 16.282], [5.937, 5.902, 18.685], [10.336, 2.084, 17.262], [1.004, 4.11, 22.085], [8.762, 9.66, 20.862], [9.508, 6.538, 13.87], [8.545, 4.004, 16.278], [0.843, 1.916, 19.833], [9.405, 5.122, 17.186], [1.257, 3.486, 12.194], [1.402, -0.161, 17.922], [1.208, 1.644, 18.109], [4.816, 4.538, 18.821], [1.393, 2.108, 13.467], [5.624, 7.165, 15.216], [0.071, 2.118, 14.501], [6.374, 5.668, 20.45], [0.988, 0.98, 22.416], [10.64, 7.181, 15.243], [8.993, 2.62, 20.886], [5.658, 2.687, 16.629], [4.834, 1.056, 18.901], [1.41, 7.747, 16.858], [9.874, 4.495, 18.831]]}, "run_times": ["melt and quench of 2 cells with the learned potential PET-MAD, 64 runs (176 atoms): 2,245 to 7,920 s each on 4 vCPUs (AMD EPYC, Intel Xeon).", "r²SCAN relaxation, 128 runs (176 atoms): 134 to 1,519 s each on 16 vCPUs (AMD EPYC, Intel Xeon).", "HSE06 single point, 4 runs (176 atoms): 613 to 1,022 s each on 16 vCPUs (AMD EPYC, Intel Xeon)."]}